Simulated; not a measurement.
{"formula": "ErPt2", "space_group": "Fd-3m", "property": "relaxed structure and ground state", "method": {"name": "vdW-DF-cx", "program": "VASP 6.6.1", "in_general": "The crystal is relaxed with density functional theory in VASP, a plane-wave PAW code, using vdW-DF-cx, a nonlocal van der Waals functional, with spin. DFT starts from a learned potential's guess (PET-MAD or PET-OMat) where that lies near the starting structure, and from the starting structure too where the guess goes far. A few collinear magnetic orders are tried wherever a moment survives, and the relaxation keeps the starting symmetry unless such an order lowers it. All this is at 0 K, for perfectly ordered crystals, without zero-point energy, spin–orbit coupling or a Hubbard U. VASP gives the energies, forces and stresses, and our own optimiser moves the atoms and the cell, with the stress corrected for the finite cutoff.", "caveats": ["Holding 4f in the core can leave false steps in formation energy against La and Lu, which keep it in the valence. We haven't measured them in vdW-DF-cx. A frozen 4f shell overstates the lanthanides' contraction. In our r²SCAN tests against measured cells, insulators' volumes were typically 2% too large with Pr or Nd and 1 to 2% too small with Dy to Tm, against 0.5% too large with Y, La or Lu.", "Our PAW files hold the 4f electrons of Er in the core, as those of a trivalent ion, so its 4f moments and levels are left out unless a method treats that shell by name."]}, "notes": ["Er is calculated as trivalent, with its 4f electrons held in the core, so their moment and levels are left out.", "Holding 4f in the core can leave false steps in formation energy against La and Lu, which keep it in the valence. We haven't measured them in vdW-DF-cx. A frozen 4f shell overstates the lanthanides' contraction. In our r²SCAN tests against measured cells, insulators' volumes were typically 2% too large with Pr or Nd and 1 to 2% too small with Dy to Tm, against 0.5% too large with Y, La or Lu."], "values": {"volume_Å3_per_atom": 18.06, "density_g_per_cm3": 17.08, "formation_energy_eV_per_atom": -1.125, "band_gap_eV": 0.0, "magnetic_order_without_4f_moments": "none"}, "structure": {"origin_choice": 2, "cell": {"a": 7.568}, "sites": [["Er", "8a", 0.125, 0.125, 0.125], ["Pt", "16d", 0.5, 0.5, 0.5]], "relaxed_in": "vdW-DF-cx", "starting_structure": "a measured one from the Crystallography Open Database", "before_relaxation": {"space_group": "Fd-3m", "origin_choice": 2, "cell": {"a": 7.575}, "sites": [["Er", "8a", 0.125, 0.125, 0.125], ["Pt", "16d", 0.5, 0.5, 0.5]]}}, "measured": ["Measured at an unlisted temperature: a = 7.575 Å (Transactions of the Metallurgical Society of AIME 236, 1509, 1966; COD 1524291). The relaxed volume is 0.3% smaller."], "notes_on_the_results": {"notes": ["Relaxed ErPt₂: space group Fd-3m, 6 atoms in the primitive cell, 18.06 Å³ per atom, 17.08 g/cm³", "Neighbours: Er has 12 Pt at 3.14 Å and 4 Er at 3.28 Å. Pt has 6 Pt at 2.68 Å and 6 Er at 3.14 Å [icosahedron].", "Formation energy: −1.125 eV per atom, from hcp Er (space group P6_3/mmc) and fcc Pt (space group Fm-3m).", "Magnetism: no moments. No lower state came from starting with parallel spins. Er's 4f moment is left out, since its 4f electrons are held in the core.", "Band gap (vdW-DF-cx): none, so it is a metal. The density of states at the Fermi level, averaged over about 0.1 eV, is 0.57 per eV per atom."]}, "run_times": {"this_calculation": ["VASP, vdW-DF-cx single point, 4 runs (6 atoms): from 18 s (6×6×6 k-mesh, light settings) to 33 s (6×6×6 k-mesh, spin-polarised, light settings) on 16 vCPUs (AMD EPYC), summing to 1.7 min.", "The learned potential PET-OMat, finite-difference Hessian to precondition DFT's relaxation (6 atoms): 8 s on 4 vCPUs (AMD EPYC).", "VASP, vdW-DF-cx relaxation (6 atoms, 6×6×6 k-mesh, 3 steps): 57 s on 16 vCPUs (AMD EPYC).", "VASP, vdW-DF-cx single point with band energies (6 atoms, 432 k-points, bands at 45 k-points): 54 s on 16 vCPUs (AMD EPYC).", "Together these used 57 vCPU-minutes."]}}